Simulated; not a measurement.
{"formula": "Zr3MnCo7Ir", "space_group": "R3m", "property": "Mössbauer parameters", "of": {"nucleus": "193Ir"}, "method": {"name": "r²SCAN", "program": "dft", "known_error": "These runs use the DFT code's usual PAW data, as the ground state did."}, "notes": ["The hyperfine field rests on the calculated magnetic order, leaves out its orbital and dipolar parts, which can be as large, and isn't given as a value. It has hardly been tested at this nucleus, and may be several times off.", "Spin–orbit coupling is left out, which can move the gradients at and beside Ir. In our tests it moved some heavy elements' by next to nothing, and Bi's in Bi₂Se₃ by over half.", "The gradients are those of the magnetic state, whose order, uneven filling of the orbitals or slight distortion can give a site a gradient or an asymmetry that the structure's symmetry forbids.", "The remaining notes are on the crystal's structure and ground state.", "r²SCAN puts the magnetic metals Cr, Fe and Co too low in energy beside many of their compounds, so one that has been made can seem unstable, most of all where that element is among its competing phases.", "r²SCAN can give a metal moments that are too large, or that the real one lacks, and can choose the wrong order."], "structure": {"cell": {"a": 4.865, "c": 24.43}, "sites": [["Zr", "3a", 0, 0, 0], ["Zr", "3a", 0, 0, 0.1276], ["Zr", "3a", 0, 0, 0.5098], ["Mn", "3a", 0, 0, 0.6297], ["Co", "3a", 0, 0, 0.8171], ["Co", "9b", 0.1652, 0.8348, 0.8987], ["Co", "9b", 0.1682, 0.8318, 0.4025], ["Ir", "3a", 0, 0, 0.3171]], "relaxed_in": "r²SCAN", "starting_structure": "a calculated one, made by putting other elements into a structure from the Materials Project or the Crystallography Open Database and relaxing it with the learned potential PET-OMat"}, "values": {"sites": {"Ir": {"isomer_shift_mm_per_s": 1.6, "quadrupole_splitting_mm_per_s": -2.21, "Vzz_1e21_V_per_m2": -14.4, "asymmetry": 0, "Vzz_axis": "along c", "contact_hyperfine_field_T": null}}}, "ground_state": {"method": "r²SCAN", "program": "dft", "energy_above_hull_meV_per_atom": 52, "magnetic_order": "ferromagnetic"}, "notes_on_the_results": {"notes": ["The parameters are for atoms at rest. Velocities are for the γ ray of 73 keV. The splitting has the sign of eQVzz, for the ground level's tabulated quadrupole moment Q of +751 mb (Stone, IAEA, INDC(NDS)-0833, 2021).", "At Ir the calculation gives a contact hyperfine field of −71.8 T, counted as positive along the crystal's net spin moment.", "By Löwdin's projections in the DFT code, Ir's d orbitals hold 8.08 electrons, and dxy + dx²−y² − (dxz + dyz)/2 − dz² is +0.08, with z along the axis of Vzz. These counts move charge from anions to cations, so they compare only between sites with like neighbours, and to about 0.03 electron. A positive imbalance makes Vzz more positive, but uneven p orbitals, which aren't counted, often outweigh it.", "The isomer shift is against Ir metal, from the density at the nucleus by a straight line that is fitted to the measured shifts of 7 sites. So few sites make the known error itself unsure, and five of them are complex ions, which we calculated in salts of our own choice."]}, "run_times": {"this_property": ["r²SCAN single point with electric field gradients (12 atoms, 1,323 k-points, spin-polarised): 6.4 min on 16 vCPUs (Intel Xeon).", "r²SCAN single point with electric field gradients on a coarser k-mesh as a check (12 atoms, 500 k-points, spin-polarised): 2.6 min on 4 vCPUs (Intel Xeon).", "r²SCAN single point (12 atoms, 578 k-points, spin-polarised): 70 s on 16 vCPUs (AMD EPYC).", "Together these used 2.2 vCPU-hours."]}}